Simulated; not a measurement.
{"title": "The resistivity that dilute F adds to TaSi2", "method": "Plane-wave PAW DFT in our DFT code, at 570 eV with a Fermi–Dirac smearing of 0.1 eV. In a small cell of 72 sites, r²SCAN relaxed each defect from one or more shaken starts with no symmetry, and the lowest end was searched for lower electronic and magnetic states in each functional but LAK, which is run without spin, and only where r²SCAN finds no moment. A moment that gains under 0.01 eV is dropped. That form, and up to two within 0.2 eV of it, were then relaxed with their symmetry held in a large cell of 243 sites at the crystal's own lattice, which chose between them. The resistivity is that of a lone defect in the infinite metal, to all orders in the large cell's self-consistent potential (on 3×3×3 k-points), and is averaged over its equivalent sites and orientations. One at.% is one defect for each 100 of the crystal's atoms. PBEsol, RPBE and LAK take the same structure, scaled to their own volume of the crystal. It's the cold, dilute limit, with no phonons, clusters or Kondo effect, and with no spin–orbit coupling unless that is named.", "our tests": "In our r²SCAN tests on about ten symmetric defects in six good metals, a denser mesh or a smearing of 0.04 eV changed the resistivity by at most 2%, and a cell of half the size by at most 4% (or 5% for one very weak scatterer). On 28 impurities' places, about twice as many fresh starts of the same kinds found nothing lower by more than about 0.01 eV, but other kinds of start often did. The functionals' spread is no bound on the error. Every guest between the sites also had a separate search, which began with it in a host atom's place. That found a lower form for about one in twelve, all in compounds, and their records give that form or tell of it. About half of all the guests between the sites also had a wider search in VASP, which led to a form lower than ours for about 4% of them, so some of the rest probably have one too. Where H, B, C, N, O, F, P, S, Cl or Ar stands for a host atom, it was also searched from farther off that site. That found a lower form or pair at about one site in five, as their records say. Other guests had that search only in a few roomy hosts. About 600 of the searched sites also had a wider search in VASP, which led to a still lower form or pair at about 4% of them, so some of the rest probably have one too.", "lab check": "This method passed its lab check on elemental metals. The main method differed from the measured residual resistivities of 67 solutes and vacancies, in 12 elemental metals, by 30% on average, where our limit for passing is 35%. The 6 vacancies were off by a factor of 1.6 on average (5 too high), and the 12 solutes in cobalt by a factor of 1.6 on average (11 too low). The worst was a magnetic solute, too low by a factor of 4.9 in r²SCAN, but within a quarter in three other functionals. The main method differed from 6 less certain values, among them Ru's only two, by a factor of 2.3 on average. We found no measurement for Rh, Ir or a compound.", "host": {"formula": "TaSi2", "structure": "C40", "space group": "P6_222 (180)", "a, b and c in r²SCAN, Å": [4.776, 4.776, 6.56]}, "defects": [{"defect": "F between the sites", "the added resistivity in the dilute limit, in µΩ·cm per at.%, as a mean over directions": {"r²SCAN": 42.0, "PBEsol": 42.2, "RPBE": 42.1, "LAK": 41.3}, "the methods' range, as % of their mean": 2, "that resistivity along each axis, in r²SCAN": {"a": 46.2, "c": 33.4}, "that resistivity from the small cell, in r²SCAN": {"relaxed": 40.3, "relaxed, with spin–orbit coupling": 41.9}, "the relaxed defect, in r²SCAN": {"nearest atoms' distances from it, Å (and those of their sites in the perfect crystal)": ["1 Si at 1.71 (1.12)", "1 Ta at 2.12 (1.94)", "1 Ta at 2.14 (1.99)"], "largest move of a host atom, Å": 0.59, "swelling of the crystal at a fixed number of sites, Å³, from the stress": 13.9, "Bader charge, e": -0.97, "host atoms' median Bader charges, e": {"Ta": 0.94, "Si": -0.47}}, "search": {"starts": 7, "of which ended in this form": 4, "next lowest ends, in r²SCAN": [{"eV higher, in the large cell": 0.13, "nearest atoms": {"Si": 2, "Ta": 1}, "shortest distance, Å": 1.8}]}}, {"defect": "F bound to a vacancy on the Ta site", "the added resistivity in the dilute limit, in µΩ·cm per at.%, as a mean over directions": {"r²SCAN": 77.5, "PBEsol": 77.0, "RPBE": 77.1, "LAK": 76.0}, "the methods' range, as % of their mean": 2, "that resistivity along each axis, in r²SCAN": {"a": 90.9, "c": 50.8}, "that resistivity from the small cell, in r²SCAN": {"relaxed": 77.6, "with the host's atoms left on their sites": 81.5, "relaxed, with spin–orbit coupling": 78.7}, "the relaxed defect, in r²SCAN": {"nearest atoms' distances from it, Å (and those of their sites in the perfect crystal)": ["1 Si at 1.74 (1.57)"], "largest move of a host atom, Å": 0.28, "distance from the site's middle, Å": 1.2, "swelling of the crystal at a fixed number of sites, Å³, from the stress": 2.5, "Bader charge, e": -0.95, "host atoms' median Bader charges, e": {"Ta": 0.94, "Si": -0.47}}, "search": {"starts": 7, "of which ended in this form": 5, "next lowest ends, in r²SCAN": [{"eV higher, in the large cell": 0.16, "nearest atoms": {"Si": 1}, "shortest distance, Å": 1.73}, {"eV higher, in the small cell": 0.41, "nearest atoms": {"Si": 2, "Ta": 1}, "shortest distance, Å": 1.83}]}}, {"defect": "F bound to a vacancy on the Si site", "the added resistivity in the dilute limit, in µΩ·cm per at.%, as a mean over directions": {"r²SCAN": 51.5, "PBEsol": 51.4, "RPBE": 52.0, "LAK": 51.3}, "the methods' range, as % of their mean": 1, "that resistivity along each axis, in r²SCAN": {"a": 61.5, "c": 31.6}, "that resistivity from the small cell, in r²SCAN": {"relaxed": 50.3, "with the host's atoms left on their sites": 49.7, "relaxed, with spin–orbit coupling": 52.1}, "the relaxed defect, in r²SCAN": {"nearest atoms' distances from it, Å (and those of their sites in the perfect crystal)": ["1 Si at 1.80 (1.58)"], "largest move of a host atom, Å": 0.23, "distance from the site's middle, Å": 0.98, "swelling of the crystal at a fixed number of sites, Å³, from the stress": 2.8, "Bader charge, e": -0.92, "host atoms' median Bader charges, e": {"Ta": 0.94, "Si": -0.47}}, "search": {"starts": 8, "of which ended in this form": 2, "next lowest ends, in r²SCAN": [{"eV higher, in the large cell": 0.04, "nearest atoms": {"Ta": 2, "Si": 3}, "shortest distance, Å": 2.15}, {"eV higher, in the large cell": 0.06, "nearest atoms": {"Ta": 2, "Si": 4}, "shortest distance, Å": 2.18}]}}], "where it sits": {"about": "Each place's energy over the lowest one's, in eV, with any host atom that it replaces returned to the crystal. Vibrations are left out, and this doesn't say how much dissolves. The energies depend on the host's chemical potentials, and are given at the two outer bounds, where one of its own point defects costs nothing. A compound that forms a second phase first can stop an eV or more short of either. A functional is left out if those defects lack it, or if in it they would form by themselves. A place that is lowest at both bounds is lowest at any composition, and otherwise these don't settle it. From the small cell to the large one, the difference between the host's two chemical potentials moves in r²SCAN by about 0.3 eV at the bound that is rich in Si, so these energies may not have converged.", "at the bound that is rich in Ta": {"between the sites": {"r²SCAN": 1.89, "PBEsol": 1.75, "RPBE": 1.86}, "bound to a vacancy on the Ta site": {"r²SCAN": 3.69, "PBEsol": 3.45, "RPBE": 3.28}, "bound to a vacancy on the Si site": {"r²SCAN": 0.0, "PBEsol": 0.0, "RPBE": 0.0}}, "at the bound that is rich in Si": {"between the sites": {"r²SCAN": 2.36, "PBEsol": 2.45, "RPBE": 2.33}, "bound to a vacancy on the Ta site": {"r²SCAN": 0.0, "PBEsol": 0.0, "RPBE": 0.0}, "bound to a vacancy on the Si site": {"r²SCAN": 2.55, "PBEsol": 2.78, "RPBE": 2.35}}, "halfway between those": {"between the sites": {"r²SCAN": 0.85, "PBEsol": 0.71, "RPBE": 0.92}, "bound to a vacancy on the Ta site": {"r²SCAN": 0.57, "PBEsol": 0.33, "RPBE": 0.47}, "bound to a vacancy on the Si site": {"r²SCAN": 0.0, "PBEsol": 0.0, "RPBE": 0.0}}}, "series": ["The resistivity of F between the sites in conductors for wiring", "The resistivity of foreign atoms between the sites of TaSi2", "The resistivity of F in place of an atom in conductors for wiring", "The resistivity of foreign atoms on the Ta site of TaSi2", "The resistivity of foreign atoms on the Si site of TaSi2"], "structures, in r²SCAN": {"crystal": {"primitive vectors, Å": [[4.7755, 0.0, 0.0], [-2.3878, 4.1357, 0.0], [0.0, 0.0, 6.5604]], "atoms, Å": ["Ta -1.1939 2.0679 1.0934", "Ta 1.1939 2.0679 5.467", "Ta 2.3878 0 3.2802", "Si 2.3878 2.8239 3.2802", "Si -1.2517 3.4798 5.467", "Si 1.2517 3.4798 1.0934", "Si 0 1.3119 3.2802", "Si 3.6394 0.6559 5.467", "Si 1.1361 0.6559 1.0934"], "supercell, in primitive vectors": [[3, 0, 0], [0, 3, 0], [0, 0, 3]]}, "F between the sites": {"place in the crystal, Å": [-0.406, 3.074, 4.847], "nearest atoms, from there": ["F 0 0 0", "Si -1.276 0.591 0.979", "Ta 0.439 1.181 -1.702", "Ta 1.706 -1.111 0.648", "Si 0.465 -1.909 -1.627", "Si 1.722 1.818 0.592", "Si -0.715 -2.469 0.663", "Si -2.1 -0.267 -1.641", "Ta -0.813 -1.044 2.885", "Si 2.78 -0.243 -1.574", "Si 1.615 0.394 2.785", "Ta -0.801 3.136 0.619", "Ta -3.199 -1.004 0.612", "Si -1.993 2.354 -1.563", "Si -0.796 1.83 2.915", "Si -3.261 1.832 0.572", "Ta -0.766 -0.996 -3.74", "Ta -1.973 -3.078 -1.564", "Si 3.943 0.402 0.611", "Si 2.837 2.404 -1.594", "Si 1.536 -2.452 2.83", "Si 1.571 -3.772 0.633", "Si 1.665 0.404 -3.778", "Si 0.406 3.916 -1.576", "Si -0.856 1.733 -3.79", "Si -3.165 0.388 2.841", "Ta 2.819 -3.103 -1.563"]}, "F bound to a vacancy on the Ta site": {"place in the crystal, Å": [-1.194, 2.068, 1.093], "nearest atoms, from there": ["F 0.875 -0.816 0.086", "Si -1.094 0.629 2.113", "Si 0.02 1.26 -2.115", "Si -0.021 -1.295 -2.233", "Si 1.087 -0.646 2.302", "Si -2.248 1.363 -0.013", "Si -0.044 2.631 0.013", "Si -2.401 -1.417 0.004", "Si 2.463 1.462 -0.019", "Si 2.497 -1.436 -0.083", "Si -0.106 -2.931 0.089", "Ta -2.395 -0.014 -2.213", "Ta 1.209 2.076 2.222", "Ta -1.225 -2.084 2.246", "Ta 2.445 0.026 -2.283", "Si 1.186 -3.316 2.18", "Si 2.291 -2.699 -2.186", "Si -2.324 2.706 -2.191", "Si -1.179 3.371 2.191", "Si 3.557 0.754 2.183", "Si -3.571 -0.763 2.182", "Si -2.451 -2.72 -2.18", "Si 2.452 2.729 -2.199", "Si -1.179 0.764 -4.372", "Si -0.069 1.404 4.381", "Si 1.181 -0.758 -4.4", "Ta 3.548 -2.033 2.173"]}, "F bound to a vacancy on the Si site": {"place in the crystal, Å": [2.388, 2.824, 3.28], "nearest atoms, from there": ["F -0.44 0.15 -0.861", "Si 1.1 0.62 2.112", "Ta 1.194 -0.746 -2.174", "Ta -1.224 -0.76 2.232", "Si 0.028 2.694 0.017", "Si 2.292 -1.45 0.034", "Ta -2.409 1.322 0.019", "Si -1.284 0.734 -2.345", "Ta 2.441 1.342 0.004", "Si -2.338 -1.52 0.015", "Ta -0.004 -2.929 -0.003", "Si -1.093 1.932 2.156", "Si 1.18 1.99 -2.174", "Si 1.196 -2.122 2.163", "Si -1.243 -2.196 -2.181", "Ta -1.202 3.356 -2.181", "Ta 1.212 3.39 2.198", "Ta -3.581 -0.756 -2.18", "Ta 3.581 -0.758 2.194", "Si -3.639 0.649 2.192", "Si 1.26 -3.488 -2.186", "Si 3.654 0.658 -2.184", "Si -1.266 -3.487 2.196", "Si 1.119 0.665 -4.365", "Si -1.126 0.658 4.377", "Ta -1.191 -0.756 -4.379", "Ta 1.199 -0.755 4.38"]}}, "run_times": ["r²SCAN relaxation of the perfect crystal in our DFT code (9 atoms): 12 s on 8 vCPUs (AMD EPYC).", "r²SCAN relaxations from several starts, without symmetry, in our DFT code, 3 runs (72 to 73 atoms): 2,819 to 7,306 s each on 16 vCPUs (Intel Xeon, Intel Xeon 6975P-C).", "r²SCAN relaxation in our DFT code, in which at least one calculation stopped for want of memory, 7 runs: 127 to 379 s each on 16 vCPUs (AMD EPYC, AMD EPYC 9755, AMD EPYC 9R45, Intel Xeon, Intel Xeon 6975P-C, Intel Xeon Platinum 8375C).", "r²SCAN relaxation in our DFT code, 7 runs (243 to 244 atoms): 55 to 62 s each on one H100.", "r²SCAN search for lower electronic states in our DFT code, 3 runs (72 to 73 atoms): 794 to 1,879 s each on 16 vCPUs (AMD EPYC, Intel Xeon).", "PBEsol stresses of the perfect crystal, for its volume, in our DFT code (9 atoms): 28 s on 8 vCPUs (AMD EPYC).", "PBEsol search for lower electronic states in our DFT code, in which at least one calculation stopped for want of memory: 973 s on 16 vCPUs (Intel Xeon).", "PBEsol search for lower electronic states in our DFT code (73 atoms): 22 s on one H100.", "RPBE stresses of the perfect crystal, for its volume, in our DFT code (9 atoms): 27 s on 8 vCPUs (AMD EPYC).", "RPBE search for lower electronic states in our DFT code, in which at least one calculation stopped for want of memory: 366 s on 16 vCPUs (AMD EPYC).", "RPBE search for lower electronic states in our DFT code (73 atoms): 20 s on one H100.", "r²SCAN residual resistivity in our DFT code, in which at least one calculation stopped for want of memory, 3 runs: 150 to 194 s each on 16 vCPUs (AMD EPYC, AMD EPYC 9755, Intel Xeon 6975P-C).", "r²SCAN residual resistivity in our DFT code, 3 runs (243 to 244 atoms): 50 to 59 s each on one H100.", "PBEsol residual resistivity in our DFT code, in which at least one calculation stopped for want of memory, 3 runs: 129 to 268 s each on 16 vCPUs (Intel Xeon, Intel Xeon 6975P-C).", "PBEsol residual resistivity in our DFT code, 3 runs (243 to 244 atoms): 38 to 43 s each on one H100.", "RPBE residual resistivity in our DFT code, in which at least one calculation stopped for want of memory, 3 runs: 90 to 206 s each on 16 vCPUs (AMD EPYC, AMD EPYC 9755).", "RPBE residual resistivity in our DFT code, 3 runs (243 to 244 atoms): 38 to 42 s each on one H100.", "LAK stresses of the perfect crystal, for its volume, in our DFT code (9 atoms): 35 s on 8 vCPUs (AMD EPYC).", "LAK residual resistivity in our DFT code, in which at least one calculation stopped for want of memory, 3 runs: 109 to 170 s each on 16 vCPUs (Intel Xeon, Intel Xeon 6975P-C).", "LAK residual resistivity in our DFT code, 2 runs (243 to 244 atoms): 51 to 60 s each on one H100.", "r²SCAN residual resistivity in our DFT code, 5 runs (72 to 73 atoms): 284 to 732 s each on 16 vCPUs (AMD EPYC, AMD EPYC 9755, Intel Xeon, Intel Xeon 6975P-C).", "r²SCAN+SOC residual resistivity in our DFT code, in which at least one calculation stopped for want of memory, 3 runs: 4 to 5 s each on 16 vCPUs (AMD EPYC, Intel Xeon 6975P-C).", "r²SCAN+SOC residual resistivity in our DFT code, 3 runs (72 to 73 atoms): 76 to 86 s each on one H100.", "r²SCAN single point on the perfect supercell in our DFT code, 2 runs (72 to 243 atoms): 21 to 67 s each on 16 vCPUs (AMD EPYC).", "PBEsol single point on the perfect supercell in our DFT code (243 atoms): 89 s on 16 vCPUs (AMD EPYC).", "RPBE single point on the perfect supercell in our DFT code (243 atoms): 66 s on 16 vCPUs (AMD EPYC).", "r²SCAN stresses of the perfect crystal, for its volume, in our DFT code (9 atoms): 31 s on 8 vCPUs (AMD EPYC).", "PBEsol search for lower electronic states in our DFT code, 2 runs (72 atoms): 600 to 754 s each on 16 vCPUs (Intel Xeon 6975P-C, Intel Xeon Platinum 8488C).", "RPBE search for lower electronic states in our DFT code, 2 runs (72 atoms): 338 to 698 s each on 16 vCPUs (AMD EPYC, Intel Xeon 6975P-C).", "residual resistivity in our DFT code, with no result as it stopped with an error: 3 s on one H100.", "LAK residual resistivity in our DFT code (243 atoms): 999 s on 32 vCPUs (Intel Xeon)."]}